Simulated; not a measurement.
{"formula": "YPdZn", "space_group": "Cmcm", "property": "relaxed structure and formation energy", "method": {"name": "r²SCAN", "program": "dft", "known_error": "On alloys and other crystals with few anions or none in our tests, it missed measured formation enthalpies by 0.05 eV per atom and volumes by 1.5% on average. Its competing phases and elements may have used any of our builds. Put on one zero, their energies agreed within 0.13 meV per atom in nine of ten, but about one magnetic run in fifty ended in another state."}, "notes": ["A learned potential took the relaxation's first steps, and DFT finished it. No distortion of lower symmetry was looked for, except any that an order of spins or orbitals brings, so the crystal may be unstable against one.", "The hull is built from a list of measured and predicted phases of these elements, in the same method. Most of those were relaxed by a learned potential and then loosely by DFT, which in a few left the potential's cell as it was.", "In our tests the cohesive energies of 22 transition metals missed by 0.4 eV per atom on average, and a compound carries its elements' errors in proportion.", "The states at the Fermi level are averaged over about 0.1 eV.", "The formation energy is relative to hcp Y (ferromagnetic in r²SCAN, unlike the real metal; the moments lower that metal by about 40 meV per Y atom), fcc Pd (ferromagnetic in r²SCAN, unlike the real metal; the moments lower that metal by about 10 meV per Pd atom) and hcp Zn."], "values": {"formation_energy_eV_per_atom": -0.75, "energy_above_hull_meV_per_atom": 20, "cohesive_energy_eV_per_atom": 3.98, "band_gap_eV": 0.0, "states_at_fermi_level_per_eV_per_atom": 0.5, "unenhanced_sommerfeld_coefficient_mJ_per_K2_per_mol_of_atoms": 1.19, "density_g_per_cm3": 7.44, "volume_Å3_per_atom": 19.4, "magnetic_order": "none", "dimensions_of_bonding": 3, "is_polar": false, "nearest_neighbours_Å": {"Pd–Zn": 2.7, "Y–Pd": 2.89}, "neighbours": {"Y": "5 Pd (1 at 2.89 and 4 at 2.97 Å), 6 Zn (2 at 3.20 and 4 at 3.27 Å) and 4 Y at 3.59 Å", "Pd": "4 Zn at 2.70 Å, 5 Y (1 at 2.89 and 4 at 2.97 Å) and 2 Pd at 3.23 Å", "Zn": "4 Pd at 2.70 Å, 2 Zn at 2.73 Å and 6 Y (2 at 3.20 and 4 at 3.27 Å)"}, "lowest_mixture_of_other_formulas": [{"formula": "Y2Pd2Zn3", "space_group": "C2/m", "share_of_atoms": 0.778, "formation_energy_eV_per_atom": -0.677, "structure_is_from": "Alexandria"}, {"formula": "YPd", "space_group": "Cmcm", "share_of_atoms": 0.222, "formation_energy_eV_per_atom": -0.921, "structure_is_from": "the Materials Project"}], "energy_above_that_mixture_meV_per_atom": -19}, "structure": {"cell": {"a": 4.334, "b": 9.831, "c": 5.464}, "sites": [["Y", "4c", 0, 0.294, 0.25], ["Pd", "4c", 0, 0.5875, 0.25], ["Zn", "4a", 0, 0, 0]], "relaxed_in": "r²SCAN", "before_relaxation": {"source": "a guess, made by putting other elements into another crystal's structure, and relaxing or resizing it with learned potentials", "space_group": "Cmcm", "cell": {"a": 4.313, "b": 9.812, "c": 5.499}, "sites": [["Y", "4c", 0, 0.2957, 0.25], ["Pd", "4c", 0, 0.5919, 0.25], ["Zn", "4a", 0, 0, 0]]}}, "notes_on_the_results": {"notes": ["The crystal lies 20 meV per atom above another structure of this formula, one from the Materials Project in space group Pnma. That structure has a formation energy of −0.771 eV per atom and 19.4 Å³ per atom, and is listed with 12 atoms in its primitive cell. On its own mesh of k-points, that structure's gap is zero in r²SCAN. The Materials Project or the COD lists a sample in that space group.", "The relaxed crystal is itself among the listed phases, one built by analogy with a form of ScPdZn.", "No lower state came from starting with parallel or opposed spins."]}, "run_times": {"relaxation_and_ground_state": ["The learned potential PET-MAD, first guess at the structure, which DFT may not use (6 atoms): 16 s on 4 vCPUs (AMD EPYC).", "r²SCAN single point, 10 runs: from 9 s (6 atoms, 300 k-points, light settings) to 43 s (12 atoms, 150 k-points, spin-polarised, light settings) on 4 vCPUs (Intel Xeon), summing to 3.5 min.", "r²SCAN single point, 2 runs (12 atoms, spin-polarised, light settings): 16 s (150 k-points) and 19 s (192 k-points) on 16 vCPUs (Intel Xeon).", "r²SCAN relaxation (6 atoms, 320 k-points, 5 steps): 21 s on 4 vCPUs (Intel Xeon).", "r²SCAN single point with band energies (6 atoms, 384 k-points, bands at 330 k-points): 7 s on 16 vCPUs (Intel Xeon).", "Together these used 28 vCPU-minutes."]}}